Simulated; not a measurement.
{"formula": "CsLuP2O7", "space_group": "P2_1/c", "property": "orbital make-up of the electronic states", "method": {"name": "r²SCAN, with Löwdin's projections of the states", "program": "our DFT code", "known_error": "In our tests on 61 crystals, our DFT code and VASP agreed within 0.05 eV on a centre and 1 point on a share nine times in ten, but another choice of orbitals often changes a share by 10 to 60% of itself, and typically moves a centre by 0.1 eV, or by 0.3 for an early metal's d and 0.7 for a metal's p."}, "notes": ["Our DFT code projects the states on free atoms' orbitals, made orthogonal by Löwdin's method, and our own script averages over energy, so counts and shares are approximate.", "A shell's centre is the mean energy of the middle 80% of its filled states, over all its element's atoms, and its marks are the means around their 10% and 90% points. Its count includes its share of the bonds, so a formally empty shell has one too.", "What a shell has below the lowest energy that is counted, as in the 2s bands of N, O and F, is left out, so its count can be short.", "Energies are from the valence-band top, and states are counted down to −12 eV, or −17 for Cs 5p. A shell may have gaps between its marks, so its centre is a mean and needn't be a level. Weight in a distant band can pull a mark far out, and the centre too.", "The shares of the highest filled and the lowest empty state are means over any states that are degenerate with them. Those within 0.3 eV can differ, since a flatter band nearby can outweigh that state.", "The empty d shell of Cs isn't projected on, so the other atoms' shares take in part of that weight.", "The d shell of Lu is wide enough to take in part of the neighbours' states, so its weight in the filled states can be too high.", "r²SCAN puts Lu's filled 4f levels too high, so their centre is too shallow, and their share of the highest filled states can be too high.", "These states are calculated without spin–orbit coupling, which would split Cs 5p and Lu 4f.", "The remaining notes are on the crystal's structure and ground state.", "The gap in r²SCAN is typically 20 to 30% too narrow, by our tests."], "caution": "Some of these results are doubtful; see the notes after them.", "structure": {"cell": {"a": 7.898, "b": 10.751, "c": 8.74, "beta": 104.49}, "sites": [["Cs", "4e", 0.1967, 0.1917, 0.0515], ["Lu", "4e", 0.2371, 0.5996, 0.2552], ["P", "4e", 0.1313, 0.5956, 0.8251], ["P", "4e", 0.4252, 0.6292, 0.6835], ["O", "4e", -0.0016, 0.0019, 0.769], ["O", "4e", 0.0863, 0.727, 0.7624], ["O", "4e", 0.1523, 0.5857, 0.0006], ["O", "4e", 0.3186, 0.559, 0.7947], ["O", "4e", 0.3246, 0.6044, 0.5148], ["O", "4e", 0.395, 0.0695, 0.773], ["O", "4e", 0.4371, 0.7341, 0.2286]], "relaxed_in": "r²SCAN", "starting_structure": "a calculated one from the Materials Project"}, "values": {"filled_shells": {"Cs 5p": {"electrons_per_atom": 6.0, "centre_eV": -6.02, "lower_mark_eV": -6.3, "upper_mark_eV": -5.0}, "Lu 5d": {"electrons_per_atom": 1.2, "centre_eV": -3.5, "lower_mark_eV": -6.4, "upper_mark_eV": -1.0}, "Lu 4f": {"electrons_per_atom": 14.0, "centre_eV": -1.33, "lower_mark_eV": -1.8, "upper_mark_eV": -0.9}, "P 3p": {"electrons_per_atom": 1.1, "centre_eV": -5.05, "lower_mark_eV": -8.2, "upper_mark_eV": -2.3}, "O 2p": {"electrons_per_atom": 5.0, "centre_eV": -2.65, "lower_mark_eV": -6.2, "upper_mark_eV": -0.5}}, "shares_within_0.3_eV_of_the_valence_band_top_percent": {"O 2p": 91, "Lu 4f": 7, "the rest": 1}, "shares_within_0.3_eV_of_the_conduction_band_bottom_percent": {"O 2p": 2, "Lu 5d": 1, "the rest": 97}, "shares_of_the_highest_filled_state_percent": {"O 2p": 93, "Lu 4f": 5, "the rest": 1}, "shares_of_the_lowest_empty_state_percent": {"O 2p": 1, "Lu 5d": 1, "the rest": 99}}, "ground_state": {"method": "r²SCAN", "program": "our DFT code", "energy_above_hull_meV_per_atom": 0, "magnetic_order": "none"}, "notes_on_the_results": {"notes": ["The highest energy at which Cs 5p holds most of the states is −5.84 eV, with no empty range between that and the next filled states.", "The rest of the states lies in shells that aren't named, such as most elements' outer s, or in no orbital, as between the atoms. At the conduction-band bottom it is so large that the named shells are a poor description. Most metals' empty p shells aren't projected on, so their neighbours' counts and shares take in part of that weight."]}, "run_times": {"this_property": ["Our DFT code, r²SCAN single point with density of states (44 atoms, 36 k-points, 336-point k-mesh for the density of states): 2.7 min on 16 vCPUs (AMD EPYC)."]}}